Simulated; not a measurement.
{"property": "how strain changes a hop's barrier", "host": "zinc-blende ZnSe", "formula": "ZnSe", "defect": "Sc on a site of Zn paired with a vacancy of Zn", "symbol": "Sc_Zn–v_Zn", "method": "Plane-wave PAW DFT, in a supercell of 256 sites with one k-point away from Γ, Gaussian smearing of 0.01 eV and no symmetry, at 0 K and without vibrations, dispersion or spin–orbit coupling. The starts are the lowest form and the highest saddle of the lowest path for long-range travel that a search with elastic bands had found in r²SCAN, without strain and with an older build. That path keeps the vacancy within 5.6 Å of the guest. r²SCAN relaxed the atoms to 0.005 eV/Å without strain, and to 0.01 at each strain of the series. The saddle, to twice those forces, came from a minimum-mode search that tested its curvature and order once but not its ends, and was mostly followed by relaxations across that mode and our own Newton steps along it. HSE06, PBEsol and DD-r²SCAN each moved the atoms again, without strain. Each method has its own lattice and elastic constants, and its cutoff's middle is 450 eV in r²SCAN, 390 eV in HSE06, 390 eV in PBEsol and 450 eV in DD-r²SCAN. DD-r²SCAN is a dielectric-dependent global hybrid on r²SCAN, whose 15.6% of exact exchange is the inverse of r²SCAN's optical permittivity. Each relaxed cell was searched for lower electronic states. A strained one starts from the unstrained structure and magnetic order, so another form may come lower under strain. Dipoles come from the stress less the perfect supercell's, averaged over the defect's own symmetry. Charged formation energies have Kumagai and Oba's correction, with r²SCAN's static permittivity and its slope in the strain. Their dipoles take the band edge's own slope, in place of the program's estimated offset. A barrier is a plain difference of energies.", "known_error": "This kind missed its check against measurements. The main methods missed five measured migration volumes, all small, by 93% of their mean size on average. Only one was in a host with a gap, germanium, where r²SCAN has the right sign but over twice the size. No saddle's anisotropy was checked. A migration volume can depend on the supercell's size, mostly in oxides and Ge. In r²SCAN a larger supercell changed 13 of 77 migration volumes by over 10% and 0.5 Å³, with a median of 19% among those. Ten of them were among the 32 in oxides, and two among the five in Ge.", "definitions": "Strain and stress are positive in tension. The conventional cell's a lies along x and its b in the plane of x and y, and tensors are listed as xx, yy, zz, yz, xz and xy. The elastic dipole is minus the formation energy's slope in the strain, with the atoms' chemical potentials fixed. The relaxation volume is that energy's slope in the pressure, where 1 Å³ is 6.24 meV/GPa. It's the crystal's change of volume at a fixed number of sites. An atom's listed neighbours are only its nearest, and may leave out bonds that are over about a tenth longer. So these volumes and the series leave out the new site that a vacancy's atom may take elsewhere, which its formation volume and enthalpy would include. A charged defect's values depend on where its electrons go, and have the Fermi level tied to the valence band's top unless they name the conduction band. Where a strain splits either edge, dipoles and slopes take its mean. The barrier is the saddle's energy over the lowest form's, which needn't lie beside it, and leaves out the defect's formation. The migration dipole is the saddle's less the mean over the lowest form's orientations, and a positive migration volume means that pressure raises the barrier. Under biaxial strain the crystal is a film on the named plane with a free face, and under uniaxial stress a bar along the named direction with free sides, both by linear elasticity. Slopes are for the printed orientation under each equivalent plane or direction. The series takes at each sign the one that lowers the energy most, as if the defect could turn, and does so for the form and the saddle separately, so it gives the easiest copy of this hop, which needn't be enough for long-range travel. The barrier's slopes hold only while a strain splits the lowest form's orientations by less than kT.", "notes": ["Another form lay within 0.15 eV of the lowest, and could fall below it under strain.", "This charge needn't be the stable one at a given Fermi level.", "PBEsol has no value for the saddle, since an atom moved 0.36 Å from r²SCAN's structure.", "At a biaxial strain of +2% in r²SCAN, the saddle may have changed its form, as an atom moved 0.32 Å."], "host_crystal": {"space_group": "F-43m", "a_b_c_Å": {"r²SCAN": [5.667, 5.667, 5.667], "HSE06": [5.701, 5.701, 5.701], "PBEsol": [5.634, 5.634, 5.634], "DD-r²SCAN": [5.664, 5.664, 5.664]}, "volume_per_atom_Å3": {"r²SCAN": 22.74, "HSE06": 23.16, "PBEsol": 22.35, "DD-r²SCAN": 22.71}, "bulk_modulus_GPa": {"r²SCAN": 65, "HSE06": 62, "PBEsol": 65, "DD-r²SCAN": 67}, "elastic_constants_in_r²SCAN_GPa": {"C11": 90, "C12": 53, "C44": 41}, "band_gap_eV": {"r²SCAN": 1.88, "HSE06": 2.34, "PBEsol": 1.24, "DD-r²SCAN": 2.82}, "gap_under_pressure_meV_per_GPa": {"r²SCAN": 65.6, "HSE06": 72.1, "PBEsol": 60.9, "DD-r²SCAN": 69.9}}, "lowest_form": {"charge": -1, "net_spin_μB": 0, "structure_in_r²SCAN": {"point_group_within_0.04_Å": "m", "in_words": "One Sc has 4 Se at 2.50 to 2.60 Å, and lies on a site of Zn, which in the perfect crystal has 4 neighbours at a mean 2.45 Å. A site of Zn, which in the perfect crystal has 4 neighbours at a mean 2.45 Å, is empty, with 4 Se at 2.30 to 2.36 Å from its middle.", "nearest_atoms_Å": ["Sc 1.39 -1.39 -0.01", "Se -2.72 2.72 -1.32", "Se -0.05 2.72 1.34", "Se -2.72 0.05 1.34", "Se -0.06 0.06 -1.43", "Se 2.91 0.05 1.50", "Se -0.05 -2.91 1.50", "Se 2.91 -2.91 -1.46"]}, "Bader_charges_and_volumes_in_r²SCAN": "Sc +1.77 e and 12.5 Å³; the perfect host's Se -0.84 e and 30.9 Å³; the perfect host's Zn +0.84 e and 14.6 Å³", "elastic_dipole_eV": {"r²SCAN": [-0.7, -0.7, -0.2, 0.0, 0.0, 0.5], "HSE06": [-0.4, -0.4, 0.0, 0.0, 0.0, 0.4], "PBEsol": [-2.2, -2.2, -1.9, 0.0, 0.0, 0.4], "DD-r²SCAN": [-0.4, -0.4, 0.0, 0.0, 0.0, 0.5]}, "relaxation_volume_Å3": {"r²SCAN": -1.2, "HSE06": -0.8, "PBEsol": -5.2, "DD-r²SCAN": -0.6}, "relaxation_volume_with_the_Fermi_level_at_the_conduction_band_Å3": {"r²SCAN": -11.8, "HSE06": -12.3, "PBEsol": -15.0, "DD-r²SCAN": -11.8}}, "saddle": {"charge": -1, "net_spin_μB": 0, "structure_in_r²SCAN": {"point_group_within_0.04_Å": "m", "in_words": "One Sc has 4 Se at 2.52 to 2.61 Å, and lies on a site of Zn, which in the perfect crystal has 4 neighbours at a mean 2.45 Å. One Zn lies between the sites, with 1 Se at 2.29 Å and 2 Se at 2.53 Å. A site of Zn, which in the perfect crystal has 4 neighbours at a mean 2.45 Å, is empty, with 3 Se at 2.28 to 2.46 Å and 1 Se at 2.62 Å from its middle. A second has the same distances. The host's other largest moves are Zn by 0.32 Å.", "nearest_atoms_Å": ["Zn -0.67 0.34 0.67", "Sc 1.19 -2.05 -1.19", "Se -0.26 2.55 0.26", "Se 2.46 2.18 3.00", "Se -3.00 2.18 -2.46", "Se -0.31 -0.49 -2.49", "Se 2.49 -0.49 0.31", "Se -0.34 -0.59 3.00", "Se -3.00 -0.59 0.34", "Se 2.68 -3.52 -2.68", "Se -0.36 -3.47 0.36", "Zn -1.88 -2.12 1.88"]}, "Bader_charges_and_volumes_in_r²SCAN": "Sc +1.75 e and 12.3 Å³; Zn +0.85 e and 15.0 Å³", "elastic_dipole_eV": {"r²SCAN": [-1.0, 2.7, -1.0, 0.1, -2.6, -0.1], "HSE06": [-0.6, 3.1, -0.6, 0.1, -2.6, -0.1], "DD-r²SCAN": [-0.6, 3.1, -0.6, 0.1, -2.7, -0.1]}, "relaxation_volume_Å3": {"r²SCAN": 0.6, "HSE06": 1.7, "DD-r²SCAN": 1.5}, "relaxation_volume_with_the_Fermi_level_at_the_conduction_band_Å3": {"r²SCAN": -9.9, "HSE06": -9.9, "DD-r²SCAN": -9.7}}, "hop": {"largest_moves_between_its_ends": "Zn by (-2.7, 0.0, -2.7) Å", "barrier_eV": {"r²SCAN": 1.35, "HSE06": 1.35, "DD-r²SCAN": 1.38}, "migration_dipole_eV": {"r²SCAN": [-0.5, 3.2, -0.5, 0.1, -2.6, -0.1], "HSE06": [-0.3, 3.4, -0.3, 0.1, -2.6, -0.1], "DD-r²SCAN": [-0.4, 3.4, -0.4, 0.1, -2.7, -0.1]}, "migration_volume_Å3": {"r²SCAN": 1.8, "HSE06": 2.4, "DD-r²SCAN": 2.1}, "slopes_of_the_barrier": {"meV_per_%_of_biaxial_strain": {"(0 0 1), (1 0 0)": {"r²SCAN": -33, "HSE06": -34, "DD-r²SCAN": -35}, "(0 1 0)": {"r²SCAN": 47, "HSE06": 45, "DD-r²SCAN": 47}}, "meV_per_%_of_strain_under_uniaxial_stress": {"[1 1 0], [0 1 -1]": {"r²SCAN": -16, "HSE06": -16, "DD-r²SCAN": -16}, "[1 -1 0], [0 1 1]": {"r²SCAN": -17, "HSE06": -19, "DD-r²SCAN": -19}, "[1 0 -1]": {"r²SCAN": -2, "HSE06": -3, "DD-r²SCAN": -2}, "[1 0 1]": {"r²SCAN": 49, "HSE06": 48, "DD-r²SCAN": 50}}}, "classical_rates_with_an_assumed_prefactor_of_1e13_per_s": {"at_400_°C": {"log10_of_hops_per_s": {"r²SCAN": 2.9, "HSE06": 2.9, "DD-r²SCAN": 2.7}, "factor_at_1_GPa_of_pressure": {"r²SCAN": 0.82, "HSE06": 0.77, "DD-r²SCAN": 0.8}, "range_of_the_methods_in_decades": 0.2}}}, "agreement_of_the_methods": "Each of the defect's volumes and slopes has 3 to 4 methods. Of the 10 that aren't close to zero, they agree on every sign, and their range is a median 6% of the largest size.", "series_in_r²SCAN": {"hydrostatic_pressure": {"volume_change_%": [-1.5, 0.0, 1.5], "pressure_GPa": [1.01, 0.0, -0.94], "lowest_form": {"mean_distance_from_Sc_to_its_4_nearest_Se_Å": [2.557, 2.565, 2.574], "mean_distance_from_an_empty_site_of_Zn_to_its_neighbours_Å": [2.281, 2.32, 2.36]}, "saddle": {"mean_distance_from_Sc_to_its_4_nearest_Se_Å": [2.548, 2.557, 2.566], "mean_distance_from_an_empty_site_of_Zn_to_its_neighbours_less_any_that_has_left_its_site_Å": [2.387, 2.425, 2.463]}, "barrier_eV": [1.36, 1.355, 1.338]}, "biaxial_strain_on_(0 0 1)_unless_another_is_named": {"strain_%": [-2.0, -1.0, 0.0, 1.0, 2.0], "stress_GPa": [-1.73, -0.84, 0.0, 0.78, 1.52], "volume_change_per_unit_strain": 0.83, "lowest_form": {"plane": ["(0 0 1)", "(0 0 1)", null, "(0 1 0)", "(0 1 0)"], "mean_distance_from_Sc_to_its_4_nearest_Se_Å": [2.558, 2.561, 2.565, 2.571, 2.576], "mean_distance_from_an_empty_site_of_Zn_to_its_neighbours_Å": [2.286, 2.302, 2.32, 2.345, 2.369]}, "saddle": {"plane": ["(0 1 0)", "(0 1 0)", null, "(0 0 1)", "(0 0 1)"], "mean_distance_from_Sc_to_its_4_nearest_Se_Å": [2.547, 2.552, 2.557, 2.562, 2.566], "mean_distance_from_an_empty_site_of_Zn_to_its_neighbours_less_any_that_has_left_its_site_Å": [2.377, 2.399, 2.425, 2.444, 2.466]}, "barrier_eV": [1.243, 1.306, 1.355, 1.316, 1.268]}, "uniaxial_stress_along_[1 1 0]_unless_another_is_named": {"strain_%": [-1.0, 0.0, 1.0], "stress_GPa": [-0.83, 0.0, 0.8], "volume_change_per_unit_strain": 0.42, "lowest_form": {"direction": ["[1 -1 0]", null, "[1 1 0]"], "mean_distance_from_Sc_to_its_4_nearest_Se_Å": [2.564, 2.565, 2.568], "mean_distance_from_an_empty_site_of_Zn_to_its_neighbours_Å": [2.313, 2.32, 2.333]}, "saddle": {"direction": ["[1 0 1]", null, "[1 -1 0]"], "mean_distance_from_Sc_to_its_4_nearest_Se_Å": [2.556, 2.557, 2.559], "mean_distance_from_an_empty_site_of_Zn_to_its_neighbours_less_any_that_has_left_its_site_Å": [2.412, 2.425, 2.433]}, "barrier_eV": [1.311, 1.355, 1.336]}}, "run_times": ["r²SCAN relaxation and search for lower states of the perfect supercell, in the DFT code (256 atoms): 343 s on 32 vCPUs (Intel Xeon).", "r²SCAN relaxation and search for lower states, in the DFT code (255 atoms): 762 s on 32 vCPUs (AMD EPYC 9755).", "r²SCAN relaxations and searches for lower states under strain of the perfect supercell, in the DFT code, 6 runs (256 atoms): 743 to 1,732 s each on 32 vCPUs (AMD EPYC 9755, Intel Xeon 6975P-C).", "r²SCAN relaxations and searches for lower states under strain, in the DFT code (255 atoms): 5,709 s on 32 vCPUs (AMD EPYC 9755).", "r²SCAN saddle search and search for lower states, in the DFT code (255 atoms): 2,602 s on 32 vCPUs (Intel Xeon 6975P-C).", "r²SCAN saddle searches and searches for lower states under strain, in the DFT code (255 atoms): 5,778 s on 32 vCPUs (Intel Xeon 6975P-C).", "HSE06 relaxation and search for lower states of the perfect supercell, in the DFT code (256 atoms): 89 s on one H100.", "HSE06 relaxation and search for lower states, in the DFT code (255 atoms): 98 s on one H100.", "HSE06 saddle search and search for lower states, in the DFT code (255 atoms): 104 s on one H100.", "PBEsol relaxation and search for lower states of the perfect supercell, in the DFT code (256 atoms): 365 s on 32 vCPUs (AMD EPYC 9755).", "PBEsol relaxation and search for lower states, in the DFT code (255 atoms): 293 s on 32 vCPUs (Intel Xeon 6975P-C).", "PBEsol saddle search and search for lower states, in the DFT code (255 atoms): 3,099 s on 32 vCPUs (AMD EPYC 9755).", "DD-r²SCAN relaxation and search for lower states of the perfect supercell, in the DFT code (256 atoms): 132 s on one H100.", "DD-r²SCAN relaxation and search for lower states, in the DFT code (255 atoms): 133 s on one H100.", "DD-r²SCAN saddle search and search for lower states, in the DFT code (255 atoms): 138 s on one H100."]}